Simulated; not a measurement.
{"formula": "RbLiSO4", "space_group": "P2_1/c", "property": "electric field gradients and quadrupole couplings", "method": {"name": "r²SCAN", "program": "dft", "known_error": "In our tests on 74 crystals, 83 quadrupole couplings of various elements lay typically 10% from the measured ones, and within 25% four times in five, though small ones can be far off."}, "notes": ["The gradients are for atoms at rest. Vzz is the tensor's principal value of largest size. A coupling is the size of eQVzz/h, for the isotope's tabulated quadrupole moment Q (Stone, IAEA, INDC(NDS)-0833, 2021). A site's number counts its element's sites in the structure's order.", "The remaining notes are on the crystal's structure and ground state.", "The gap in r²SCAN is typically 20 to 30% too narrow, by our tests."], "values": {"sites": {"Rb": {"Vzz_1e21_V_per_m2": -2.53, "asymmetry": 0.77, "isotope": "87Rb", "quadrupole_coupling_size_MHz": 8.16, "highest_NQR_line_MHz": 4.46}, "Li": {"Vzz_1e21_V_per_m2": 0.052, "asymmetry": 0.4, "Vzz_axis": "at 13° to its shortest bond (to O)", "isotope": "7Li", "quadrupole_coupling_size_MHz": 0.05, "highest_NQR_line_MHz": 0.026}, "S": {"Vzz_1e21_V_per_m2": 0.22, "asymmetry": 0.34, "isotope": "33S", "quadrupole_coupling_size_MHz": 0.363, "highest_NQR_line_MHz": 0.185}, "O1": {"Vzz_1e21_V_per_m2": 13.5, "asymmetry": 0.01, "isotope": "17O", "quadrupole_coupling_size_MHz": 8.33, "highest_NQR_line_MHz": 2.5}, "O2": {"Vzz_1e21_V_per_m2": 13.4, "asymmetry": 0.02, "isotope": "17O", "quadrupole_coupling_size_MHz": 8.3, "highest_NQR_line_MHz": 2.49}, "O3": {"Vzz_1e21_V_per_m2": 13.5, "asymmetry": 0.01, "isotope": "17O", "quadrupole_coupling_size_MHz": 8.38, "highest_NQR_line_MHz": 2.52}, "O4": {"Vzz_1e21_V_per_m2": 13.5, "asymmetry": 0.04, "isotope": "17O", "quadrupole_coupling_size_MHz": 8.35, "highest_NQR_line_MHz": 2.51}}}, "structure": {"cell": {"a": 5.278, "b": 8.757, "c": 10.483, "beta": 119.88}, "sites": [["Rb", "4e", 0.0035, 0.0054, 0.2705], ["Li", "4e", 0.3343, 0.6804, 0.591], ["S", "4e", 0.3293, 0.2051, 0.076], ["O", "4e", 0.0444, 0.2353, 0.5503], ["O", "4e", 0.335, 0.0375, 0.0908], ["O", "4e", 0.3673, 0.2476, 0.9495], ["O", "4e", 0.4295, 0.7279, 0.788]], "relaxed_in": "r²SCAN", "starting_structure": "a measured one from the Crystallography Open Database"}, "ground_state": {"method": "r²SCAN", "program": "dft", "energy_above_hull_meV_per_atom": 0, "magnetic_order": "none"}, "run_times": {"this_property": ["r²SCAN single point with electric field gradients (28 atoms, 90 k-points): 9 s on 16 vCPUs (AMD EPYC)."]}}